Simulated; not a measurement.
{"formula": "Ir6Sn5B2", "space_group": "P-62m", "property": "electric field gradients and quadrupole couplings", "method": {"name": "r²SCAN", "program": "dft", "known_error": "These runs use's own PAW data, which differ from the ground state's."}, "notes": ["The gradients are for atoms at rest. Vzz is the tensor's principal value of largest size. A coupling is the size of eQVzz/h, for the isotope's tabulated quadrupole moment Q (Stone, IAEA, INDC(NDS)-0833, 2021). A site's number counts its element's sites in the structure's order.", "Spin–orbit coupling is left out, which can move the gradients at and beside Ir and Sn. In our tests it moved some heavy elements' by next to nothing, and Bi's in Bi₂Se₃ by over half."], "caution": "Some of these results are doubtful; see the notes after them.", "structure": {"cell": {"a": 6.645, "c": 5.611}, "sites": [["Ir", "6i", 0.2536, 0, 0.2456], ["Sn", "2c", "1/3", "2/3", 0], ["Sn", "3g", 0.597, 0, 0.5], ["B", "1a", 0, 0, 0], ["B", "1b", 0, 0, 0.5]], "relaxed_in": "r²SCAN", "starting_structure": "a measured one from the Crystallography Open Database"}, "values": {"sites": {"Ir": {"Vzz_1e21_V_per_m2": -13.3, "asymmetry": 0.93, "Vzz_axis": "at 41° to its shortest bond (to B)", "isotope": "191Ir", "quadrupole_coupling_size_MHz": 262, "highest_NQR_line_MHz": 149}, "Sn1": {"Vzz_1e21_V_per_m2": 10.5, "asymmetry": 0.0}, "Sn2": {"Vzz_1e21_V_per_m2": -16.8, "asymmetry": 0.99}, "B1": {"Vzz_1e21_V_per_m2": -0.29, "asymmetry": 0.0, "isotope": "11B", "quadrupole_coupling_size_MHz": 0.283, "highest_NQR_line_MHz": 0.141}, "B2": {"Vzz_1e21_V_per_m2": -0.48, "asymmetry": 0.0, "isotope": "11B", "quadrupole_coupling_size_MHz": 0.466, "highest_NQR_line_MHz": 0.233}}}, "ground_state": {"method": "r²SCAN", "program": "dft", "energy_above_hull_meV_per_atom": 0, "magnetic_order": "none"}, "notes_on_the_results": {"notes": ["By Löwdin's projections in the DFT code, Ir's d orbitals hold 8.07 electrons, and dxy + dx²−y² − (dxz + dyz)/2 − dz² is +0.09, with z along the axis of Vzz. These counts move charge from anions to cations, so they compare only between sites with like neighbours, and to about 0.03 electron. A positive imbalance makes Vzz more positive, but uneven p orbitals, which aren't counted, often outweigh it.", "The gradient at Ir is less sure than the known error says.", "At Sn1, Sn2, B1 and B2, a coarser mesh of k-points may change the gradient by up to a quarter, or by 0.04 × 10²¹ V/m² where it is small.", "Where the asymmetry is near 1, Vzz's sign and axis say little."]}, "run_times": {"this_property": ["r²SCAN single point with electric field gradients (13 atoms, 1,200 k-points): 80 s on 4 vCPUs (Intel Xeon).", "r²SCAN single point with electric field gradients on a coarser k-mesh as a check (13 atoms, 576 k-points): 38 s on 4 vCPUs (Intel Xeon).", "r²SCAN single point (13 atoms, 576 k-points): 27 s on 4 vCPUs (AMD EPYC).", "Together these used 9.7 vCPU-minutes."]}}